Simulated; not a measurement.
{"formula": "Pb2(CO3)Cl2", "space_group": "P4/mbm", "property": "elastic stiffness", "method": {"name": "r²SCAN, from the stresses under strains of about 1% with the atoms relaxed, at 0 K", "program": "dft", "known_error": "In our tests of r²SCAN on semiconductors and insulators without moments, the bulk modulus was typically 6% from the measured one (167 crystals), and the shear modulus 4%, mostly too high (57)."}, "notes": ["The constants are the independent ones, in Voigt's notation, with x along a and y in the plane of a and b.", "The first three moduli are a polycrystal's, as Hill's means of Reuss's and Voigt's bounds, and they give the sound speeds and the Debye temperature. The hydrostatic bulk modulus is a single crystal's, in the limit of zero pressure. The minimum conductivity is Cahill's estimate of what vibrations alone would carry in the same solid fully disordered, at high temperature, and isn't the crystal's.", "An elastically stable crystal can still have unstable vibrations.", "The values leave out spin–orbit coupling.", "The remaining notes are on the crystal's structure and ground state.", "The gap in r²SCAN is typically 20 to 30% too narrow, by our tests.", "With spin–orbit coupling a gap in r²SCAN is usually too narrow, so it needn't be nearer the real one than the gap without."], "structure": {"cell": {"a": 8.156, "c": 8.936}, "sites": [["Pb", "8k", 0.1656, 0.6656, 0.2587], ["C", "4g", 0.3222, 0.8222, 0], ["O", "4g", 0.2093, 0.7093, 0], ["O", "8k", 0.3725, 0.8725, 0.1276], ["Cl", "4e", 0, 0, 0.2412], ["Cl", "4h", 0.3516, 0.8516, 0.5]], "relaxed_in": "r²SCAN", "starting_structure": "a measured one from the Crystallography Open Database"}, "values": {"bulk_modulus_GPa": 46.2, "shear_modulus_GPa": 17.8, "young_modulus_GPa": 47.2, "poisson_ratio": 0.33, "elastically_stable": true, "elastic_constants_GPa": {"C11": 74.2, "C12": 41.0, "C13": 24.3, "C33": 88.5, "C44": 11.1, "C66": 25.8}, "density_g_per_cm3": 6.09, "hydrostatic_bulk_modulus_GPa": 46.2, "bulk_modulus_bounds_GPa": [46.2, 46.2], "shear_modulus_bounds_GPa": [16.1, 19.4], "universal_anisotropy_index": 1.0, "bulk_over_shear_modulus": 2.6, "young_moduli_along_x_y_z_GPa": [50.1, 50.1, 78.2], "linear_compressibilities_along_x_y_z_per_TPa": [7.12, 7.12, 7.39], "longitudinal_sound_speed_km_per_s": 3.39, "transverse_sound_speed_km_per_s": 1.71, "mean_sound_speed_km_per_s": 1.91, "debye_temperature_K": 215, "minimum_lattice_thermal_conductivity_W_per_m_K": 0.54}, "measured": ["Measured: density 6.13 g/cm³ (phosgenite)."], "ground_state": {"method": "r²SCAN", "program": "dft", "energy_above_hull_meV_per_atom": 0, "magnetic_order": "none"}, "run_times": {"this_property": ["r²SCAN relaxation in a fixed cell for the elastic constants, 5 runs (32 atoms, 36 k-points): from 11 s (1 step) to 43 s (8 steps) on 16 vCPUs (AMD EPYC), summing to 2.4 min."]}}